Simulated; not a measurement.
{"material": "amorphous In₀.₇Ti₀.₃O₁.₆₅ on 4H-SiC", "family": "amorphous insulators on GaN and silicon carbide", "design": {"channel": "4H-SiC", "host": "In", "guest": "Ti", "share": 0.3, "nitrogen": 0}, "what": "one periodic stack of amorphous In₀.₇Ti₀.₃O₁.₆₅ and 4H-SiC(0001), with two interfaces", "formula": "In28Ti12C120H24O78Si120", "method": "Quenched from the melt with the learned potential PET-MAD, and partly relaxed in r²SCAN with the channel's inner planes held. The barriers use this stack's line-up, HSE06 edges for the channel, and dielectric-dependent PBE0 edges for the vibrating glass. The channel is two mirrored halves, whose backs are capped with hydrogen and face each other across a gap.", "check_against_measurements": {"summary": "Barriers for holes were compared with 18 photoemission values from three groups, mostly of simple oxides on GaN. A change of insulator within one group's values was 0.63 eV off, against 1.03 eV for predicting no change, but among the metal oxides alone it was hardly better than predicting no change. Barriers for electrons failed the same check (1.6 eV off, no better than no change), and oxynitrides, the interface's own dipole and the other properties are unchecked.", "properties": {"barrier for holes": {"bar": "missed, with an error in a change of 0.63 eV, where 0.5 was allowed and predicting no change gives 1.03", "least_change_taken_as_resolved": "0.65 eV"}}, "failed": {"barrier for electrons": "an error in a change of 1.63 eV, against a bar of 0.50 and 1.60 for predicting no change"}}, "known_limit": "Against 12 measured cases on GaN and SiC, ten of this method's conduction edges were within about 0.8 eV, as often high as low. MgO's was about 3 eV too low, and that of an oxide of Al and Ti 1.5 eV too high. So a change in the barrier for electrons between insulators was no better than predicting none.", "caveats": ["By our own rule, a cell is partly crystallised if its cations' strongest Bragg peak is over half a perfect crystal's. Glassy ones have 0.15 to 0.4 of it, and some lie between.", "The hybrid's gaps of these glasses can miss those of real films by about 2 eV either way. Silica's is 9.9 eV against a measured 8.9 (Afanas'ev and Stesmans, 2000), and MgO's barriers on GaN are 2.3 eV for holes and 0.1 for electrons, against a measured 1.2 and 2.8 (Supardan and colleagues, 2019)."], "quench_ps": 13.8, "partly_crystallised": false, "strongest_bragg_peak_of_the_cations": 0.334, "barriers_ev": {"electrons": -1.791, "holes": 2.286}, "r2scan_gap_at_one_k_point_ev": 0.154, "largest_force_left_ev_angstrom": 2.728, "structure_from_learned_potential": {"lattice_angstrom": [[9.228, 5.328, 0.0], [-9.228, 5.328, 0.0], [0.0, 0.0, 45.423]], "sites_fractional": [["Si", 0.9974, 0.4989, 0.6037], ["Si", 0.1617, 0.8348, 0.6056], ["Si", 0.997, 0.003, 0.6039], ["Si", 0.1655, 0.3334, 0.6021], ["Si", 0.3317, 0.6703, 0.6037], ["Si", 0.3306, 0.1683, 0.6037], ["Si", 0.498, 0.5012, 0.6023], ["Si", 0.661, 0.8301, 0.6041], ["Si", 0.4984, 0.0028, 0.6051], ["Si", 0.6612, 0.3347, 0.602], ["Si", 0.8292, 0.6655, 0.6027], ["Si", 0.8279, 0.1639, 0.606], ["C", 0.1632, 0.668, 0.5902], ["C", 0.3305, 0.9993, 0.5906], ["C", 0.1637, 0.1664, 0.589], ["C", 0.331, 0.5025, 0.5892], ["C", 0.498, 0.836, 0.59], ["C", 0.4957, 0.3339, 0.5884], ["C", 0.6647, 0.6672, 0.5887], ["C", 0.8286, 0.9989, 0.5904], ["C", 0.6643, 0.1672, 0.5902], ["C", 0.832, 0.5, 0.5892], ["C", 0.9972, 0.8349, 0.5903], ["C", 0.9957, 0.3311, 0.5901], ["Si", 0.1661, 0.6672, 0.5485], ["Si", 0.3328, 0.9995, 0.5488], ["Si", 0.1661, 0.1663, 0.5479], ["Si", 0.3329, 0.5006, 0.5479], ["Si", 0.4997, 0.8341, 0.5484], ["Si", 0.499, 0.3332, 0.5476], ["Si", 0.6665, 0.6671, 0.5478], ["Si", 0.8323, 0.9998, 0.5487], ["Si", 0.6663, 0.1661, 0.5485], ["Si", 0.8334, 0.5, 0.5479], ["Si", 0.9999, 0.8339, 0.5485], ["Si", 0.9986, 0.3325, 0.5484], ["C", 0.1667, 0.5, 0.5341], ["C", 0.3333, 0.8333, 0.5341], ["C", 0.1667, 1.0, 0.5341], ["C", 0.3333, 0.3333, 0.5341], ["C", 0.5, 0.6667, 0.5341], ["C", 0.5, 0.1667, 0.5341], ["C", 0.6667, 0.5, 0.5341], ["C", 0.8333, 0.8333, 0.5341], ["C", 0.6667, 1.0, 0.5341], ["C", 0.8333, 0.3333, 0.5341], ["C", 0.0, 0.6667, 0.5341], ["C", 0.0, 0.1667, 0.5341], ["Si", 0.1667, 0.5, 0.4925], ["Si", 0.3333, 0.8333, 0.4925], ["Si", 0.1667, 1.0, 0.4925], ["Si", 0.3333, 0.3333, 0.4925], ["Si", 0.5, 0.6667, 0.4925], ["Si", 0.5, 0.1667, 0.4925], ["Si", 0.6667, 0.5, 0.4925], ["Si", 0.8333, 0.8333, 0.4925], ["Si", 0.6667, 1.0, 0.4925], ["Si", 0.8333, 0.3333, 0.4925], ["Si", 0.0, 0.6667, 0.4925], ["Si", 0.0, 0.1667, 0.4925], ["C", 0.1667, 0.6667, 0.4786], ["C", 0.3333, 0.0, 0.4786], ["C", 0.1667, 0.1667, 0.4786], ["C", 0.3333, 0.5, 0.4786], ["C", 0.5, 0.8333, 0.4786], ["C", 0.5, 0.3333, 0.4786], ["C", 0.6667, 0.6667, 0.4786], ["C", 0.8333, 0.0, 0.4786], ["C", 0.6667, 0.1667, 0.4786], ["C", 0.8333, 0.5, 0.4786], ["C", 0.0, 0.8333, 0.4786], ["C", 0.0, 0.3333, 0.4786], ["Si", 0.1667, 0.6667, 0.437], ["Si", 0.3333, 0.0, 0.437], ["Si", 0.1667, 0.1667, 0.437], ["Si", 0.3333, 0.5, 0.437], ["Si", 0.5, 0.8333, 0.437], ["Si", 0.5, 0.3333, 0.437], ["Si", 0.6667, 0.6667, 0.437], ["Si", 0.8333, 0.0, 0.437], ["Si", 0.6667, 0.1667, 0.437], ["Si", 0.8333, 0.5, 0.437], ["Si", 0.0, 0.8333, 0.437], ["Si", 0.0, 0.3333, 0.437], ["C", 1.0, 0.5, 0.4233], ["C", 0.1667, 0.8333, 0.4233], ["C", 0.0, 0.0, 0.4233], ["C", 0.1667, 0.3333, 0.4233], ["C", 0.3333, 0.6667, 0.4233], ["C", 0.3333, 0.1667, 0.4233], ["C", 0.5, 0.5, 0.4233], ["C", 0.6667, 0.8333, 0.4233], ["C", 0.5, 1.0, 0.4233], ["C", 0.6667, 0.3333, 0.4233], ["C", 0.8333, 0.6667, 0.4233], ["C", 0.8333, 0.1667, 0.4233], ["Si", 1.0, 0.5, 0.3816], ["Si", 0.1667, 0.8333, 0.3816], ["Si", 0.0, 0.0, 0.3816], ["Si", 0.1667, 0.3333, 0.3816], ["Si", 0.3333, 0.6667, 0.3816], ["Si", 0.3333, 0.1667, 0.3816], ["Si", 0.5, 0.5, 0.3816], ["Si", 0.6667, 0.8333, 0.3816], ["Si", 0.5, 1.0, 0.3816], ["Si", 0.6667, 0.3333, 0.3816], ["Si", 0.8333, 0.6667, 0.3816], ["Si", 0.8333, 0.1667, 0.3816], ["C", 0.1667, 0.6667, 0.3677], ["C", 0.3333, 0.0, 0.3677], ["C", 0.1667, 0.1667, 0.3677], ["C", 0.3333, 0.5, 0.3677], ["C", 0.5, 0.8333, 0.3677], ["C", 0.5, 0.3333, 0.3677], ["C", 0.6667, 0.6667, 0.3677], ["C", 0.8333, 0.0, 0.3677], ["C", 0.6667, 0.1667, 0.3677], ["C", 0.8333, 0.5, 0.3677], ["C", 0.0, 0.8333, 0.3677], ["C", 0.0, 0.3333, 0.3677], ["H", 0.1667, 0.6667, 0.3441], ["H", 0.3333, 0.0, 0.3441], ["H", 0.1667, 0.1667, 0.3441], ["H", 0.3333, 0.5, 0.3441], ["H", 0.5, 0.8333, 0.3441], ["H", 0.5, 0.3333, 0.3441], ["H", 0.6667, 0.6667, 0.3441], ["H", 0.8333, 0.0, 0.3441], ["H", 0.6667, 0.1667, 0.3441], ["H", 0.8333, 0.5, 0.3441], ["H", 0.0, 0.8333, 0.3441], ["H", 0.0, 0.3333, 0.3441], ["Si", 0.0032, 0.5034, 0.0003], ["Si", 0.1674, 0.8353, 0.001], ["Si", 0.0023, 0.0046, 0.999], ["Si", 0.1683, 0.3365, 0.999], ["Si", 0.3345, 0.6661, 0.9998], ["Si", 0.3338, 0.1722, 0.9995], ["Si", 0.5034, 0.5033, 0.9985], ["Si", 0.6681, 0.8363, 0.9993], ["Si", 0.5007, 0.0022, 1.0], ["Si", 0.6669, 0.3358, 0.9991], ["Si", 0.8369, 0.671, 0.9985], ["Si", 0.8344, 0.1695, 0.9996], ["C", 0.1689, 0.6685, 0.0144], ["C", 0.3349, 0.0036, 0.0139], ["C", 0.1676, 0.1708, 0.014], ["C", 0.3348, 0.5008, 0.0139], ["C", 0.5001, 0.8347, 0.0137], ["C", 0.5014, 0.3365, 0.0137], ["C", 0.6694, 0.6705, 0.0134], ["C", 0.8337, 0.0024, 0.0136], ["C", 0.667, 0.1678, 0.014], ["C", 0.8356, 0.5026, 0.0136], ["C", 0.0019, 0.8373, 0.0141], ["C", 0.0011, 0.3355, 0.0139], ["Si", 0.167, 0.6667, 0.0554], ["Si", 0.3338, 0.001, 0.0551], ["Si", 0.1668, 0.1676, 0.055], ["Si", 0.3336, 0.4998, 0.0549], ["Si", 0.5, 0.8334, 0.055], ["Si", 0.5002, 0.3341, 0.0548], ["Si", 0.6672, 0.6673, 0.0546], ["Si", 0.8333, 0.0002, 0.0549], ["Si", 0.6667, 0.1669, 0.0551], ["Si", 0.8336, 0.5004, 0.0548], ["Si", 0.9999, 0.834, 0.055], ["Si", 0.0001, 0.3335, 0.0551], ["C", 0.1667, 0.5, 0.0692], ["C", 0.3333, 0.8333, 0.0692], ["C", 0.1667, 1.0, 0.0692], ["C", 0.3333, 0.3333, 0.0692], ["C", 0.5, 0.6667, 0.0692], ["C", 0.5, 0.1667, 0.0692], ["C", 0.6667, 0.5, 0.0692], ["C", 0.8333, 0.8333, 0.0692], ["C", 0.6667, 1.0, 0.0692], ["C", 0.8333, 0.3333, 0.0692], ["C", 0.0, 0.6667, 0.0692], ["C", 0.0, 0.1667, 0.0692], ["Si", 0.1667, 0.5, 0.1109], ["Si", 0.3333, 0.8333, 0.1109], ["Si", 0.1667, 1.0, 0.1109], ["Si", 0.3333, 0.3333, 0.1109], ["Si", 0.5, 0.6667, 0.1109], ["Si", 0.5, 0.1667, 0.1109], ["Si", 0.6667, 0.5, 0.1109], ["Si", 0.8333, 0.8333, 0.1109], ["Si", 0.6667, 1.0, 0.1109], ["Si", 0.8333, 0.3333, 0.1109], ["Si", 0.0, 0.6667, 0.1109], ["Si", 0.0, 0.1667, 0.1109], ["C", 0.1667, 0.6667, 0.1247], ["C", 0.3333, 0.0, 0.1247], ["C", 0.1667, 0.1667, 0.1247], ["C", 0.3333, 0.5, 0.1247], ["C", 0.5, 0.8333, 0.1247], ["C", 0.5, 0.3333, 0.1247], ["C", 0.6667, 0.6667, 0.1247], ["C", 0.8333, 0.0, 0.1247], ["C", 0.6667, 0.1667, 0.1247], ["C", 0.8333, 0.5, 0.1247], ["C", 0.0, 0.8333, 0.1247], ["C", 0.0, 0.3333, 0.1247], ["Si", 0.1667, 0.6667, 0.1663], ["Si", 0.3333, 0.0, 0.1663], ["Si", 0.1667, 0.1667, 0.1663], ["Si", 0.3333, 0.5, 0.1663], ["Si", 0.5, 0.8333, 0.1663], ["Si", 0.5, 0.3333, 0.1663], ["Si", 0.6667, 0.6667, 0.1663], ["Si", 0.8333, 0.0, 0.1663], ["Si", 0.6667, 0.1667, 0.1663], ["Si", 0.8333, 0.5, 0.1663], ["Si", 0.0, 0.8333, 0.1663], ["Si", 0.0, 0.3333, 0.1663], ["C", 1.0, 0.5, 0.18], ["C", 0.1667, 0.8333, 0.18], ["C", 0.0, 0.0, 0.18], ["C", 0.1667, 0.3333, 0.18], ["C", 0.3333, 0.6667, 0.18], ["C", 0.3333, 0.1667, 0.18], ["C", 0.5, 0.5, 0.18], ["C", 0.6667, 0.8333, 0.18], ["C", 0.5, 1.0, 0.18], ["C", 0.6667, 0.3333, 0.18], ["C", 0.8333, 0.6667, 0.18], ["C", 0.8333, 0.1667, 0.18], ["Si", 1.0, 0.5, 0.2217], ["Si", 0.1667, 0.8333, 0.2217], ["Si", 0.0, 0.0, 0.2217], ["Si", 0.1667, 0.3333, 0.2217], ["Si", 0.3333, 0.6667, 0.2217], ["Si", 0.3333, 0.1667, 0.2217], ["Si", 0.5, 0.5, 0.2217], ["Si", 0.6667, 0.8333, 0.2217], ["Si", 0.5, 1.0, 0.2217], ["Si", 0.6667, 0.3333, 0.2217], ["Si", 0.8333, 0.6667, 0.2217], ["Si", 0.8333, 0.1667, 0.2217], ["C", 0.1667, 0.6667, 0.2356], ["C", 0.3333, 0.0, 0.2356], ["C", 0.1667, 0.1667, 0.2356], ["C", 0.3333, 0.5, 0.2356], ["C", 0.5, 0.8333, 0.2356], ["C", 0.5, 0.3333, 0.2356], ["C", 0.6667, 0.6667, 0.2356], ["C", 0.8333, 0.0, 0.2356], ["C", 0.6667, 0.1667, 0.2356], ["C", 0.8333, 0.5, 0.2356], ["C", 0.0, 0.8333, 0.2356], ["C", 0.0, 0.3333, 0.2356], ["H", 0.1667, 0.6667, 0.2592], ["H", 0.3333, 0.0, 0.2592], ["H", 0.1667, 0.1667, 0.2592], ["H", 0.3333, 0.5, 0.2592], ["H", 0.5, 0.8333, 0.2592], ["H", 0.5, 0.3333, 0.2592], ["H", 0.6667, 0.6667, 0.2592], ["H", 0.8333, 0.0, 0.2592], ["H", 0.6667, 0.1667, 0.2592], ["H", 0.8333, 0.5, 0.2592], ["H", 0.0, 0.8333, 0.2592], ["H", 0.0, 0.3333, 0.2592], ["O", 0.1672, 0.3338, 0.6381], ["O", 0.6533, 0.3441, 0.6374], ["O", 0.194, 0.6746, 0.6923], ["In", 0.0249, 0.7152, 0.7688], ["O", 0.9937, 0.2921, 0.7731], ["In", 0.6368, 0.4562, 0.8996], ["O", 0.5297, 0.5293, 0.7479], ["O", 0.2332, 0.4697, 0.7983], ["In", 0.0043, 0.7183, 0.9326], ["O", 0.3705, 0.2559, 0.734], ["O", 0.2284, 0.0996, 0.8413], ["O", 0.3825, 0.0253, 0.8971], ["In", 0.3053, 0.6855, 0.8118], ["O", 0.8334, 0.1743, 0.9636], ["In", 0.4807, 0.2528, 0.6711], ["O", 0.0175, 0.5099, 0.964], ["In", 0.6656, 0.0115, 0.9353], ["O", 0.03, 0.3497, 0.9131], ["In", 0.532, 0.9761, 0.7465], ["O", 0.7615, 0.0072, 0.8529], ["In", 0.7361, 0.6135, 0.7225], ["O", 0.268, 0.2708, 0.6894], ["O", 0.1111, 0.9311, 0.9156], ["O", 0.3313, 0.6772, 0.6396], ["O", 0.1523, 0.8358, 0.6418], ["O", 0.3311, 0.6529, 0.964], ["O", 0.6859, 0.2812, 0.69], ["In", 0.238, 0.4088, 0.8743], ["O", 0.1614, 0.9263, 0.7452], ["O", 0.5023, 0.5121, 0.6378], ["O", 0.1869, 0.6777, 0.9167], ["O", 0.8316, 0.7253, 0.762], ["O", 0.846, 0.6768, 0.9636], ["O", 0.9572, 0.0374, 0.8014], ["Ti", 0.6322, 0.9148, 0.8211], ["In", 0.0628, 0.165, 0.9319], ["In", 0.5251, 0.6634, 0.9347], ["O", 0.9088, 0.6455, 0.6954], ["O", 0.5099, 0.5097, 0.9635], ["O", 0.0388, 0.281, 0.849], ["In", 0.8234, 0.4755, 0.6659], ["O", 0.6931, 0.7008, 0.9037], ["Ti", 0.5176, 0.3065, 0.7617], ["O", 0.0919, 0.1384, 0.7483], ["O", 0.0783, 0.6159, 0.8103], ["O", 0.0309, 0.2984, 0.6875], ["In", 0.8753, 0.0662, 0.7615], ["In", 0.3309, 0.8666, 0.6702], ["O", 0.3269, 0.1724, 0.9641], ["In", 0.1432, 0.0349, 0.7842], ["Ti", 0.5658, 0.6536, 0.6669], ["In", 0.348, 0.7934, 0.8815], ["O", 0.5629, 0.4692, 0.6901], ["O", 0.9232, 0.871, 0.8646], ["In", 0.6876, 0.0936, 0.6778], ["In", 0.0161, 0.0762, 0.8448], ["O", 0.4962, 1.0, 0.9636], ["O", 0.8256, 0.1568, 0.6418], ["In", 0.2387, 0.6364, 0.7333], ["Ti", 0.2092, 0.0737, 0.7177], ["O", 0.5433, 0.8395, 0.9044], ["In", 0.9933, 0.7177, 0.8415], ["Ti", 0.3986, 0.273, 0.8286], ["O", 0.5139, 0.9253, 0.701], ["Ti", 0.7691, 0.8693, 0.8848], ["Ti", 0.183, 0.5254, 0.9353], ["In", 0.6717, 0.6275, 0.7935], ["O", 0.545, 0.2439, 0.8427], ["O", 0.8539, 0.3821, 0.8508], ["O", 0.8251, 0.6571, 0.6387], ["O", 0.1726, 0.8328, 0.9654], ["O", 0.7899, 0.3338, 0.794], ["O", 0.7636, 0.1262, 0.7309], ["O", 0.4984, 0.1341, 0.7656], ["O", 0.1643, 0.1794, 0.8909], ["O", 0.9997, 0.013, 0.64], ["In", 0.9488, 0.8269, 0.6682], ["O", 0.8538, 0.0238, 0.9092], ["O", 0.1622, 0.3435, 0.9632], ["O", 0.0028, 0.0114, 0.964], ["O", 0.3569, 0.7778, 0.7661], ["O", 0.07, 0.8466, 0.8045], ["O", 0.327, 0.1745, 0.6388], ["O", 0.6944, 0.412, 0.7434], ["O", 0.8654, 0.5337, 0.9096], ["O", 0.7255, 0.7569, 0.6907], ["O", 0.4005, 0.4067, 0.8498], ["O", 0.7837, 0.5817, 0.8289], ["Ti", 0.0943, 0.191, 0.6704], ["O", 0.6684, 0.9746, 0.7821], ["In", 0.8597, 0.2289, 0.8786], ["In", 0.1761, 0.5047, 0.6662], ["O", 0.6672, 0.3325, 0.9641], ["O", 0.5975, 0.7334, 0.8186], ["O", 0.3266, 0.5176, 0.9139], ["O", 0.9968, 0.4948, 0.6402], ["O", 0.4571, 0.8808, 0.8335], ["In", 0.8408, 0.3389, 0.7471], ["In", 0.8349, 0.362, 0.9375], ["In", 0.0009, 0.3954, 0.8144], ["O", 0.2998, 0.2519, 0.7897], ["O", 0.6432, 0.8104, 0.6398], ["O", 0.5021, 0.01, 0.6416], ["O", 0.0434, 0.0139, 0.6946], ["O", 0.2693, 0.6056, 0.856], ["O", 0.7061, 0.1895, 0.9092], ["In", 0.3264, 0.0108, 0.9412], ["O", 0.248, 0.4459, 0.737], ["O", 0.5652, 0.401, 0.7996], ["Ti", 0.4061, 0.4396, 0.7155], ["O", 0.3986, 0.5843, 0.6908], ["Ti", 0.1902, 0.3349, 0.7698], ["Ti", 0.2148, 0.0084, 0.882], ["Ti", 0.7147, 0.3781, 0.8258], ["O", 0.0216, 0.5489, 0.7466], ["O", 0.6588, 0.8429, 0.9633], ["O", 0.3316, 0.0469, 0.6934], ["O", 0.1746, 0.831, 0.8655]]}, "structure_after_r2scan": {"lattice_angstrom": [[9.228, 5.328, 0.0], [-9.228, 5.328, 0.0], [0.0, 0.0, 45.423]], "sites_fractional": [["Si", 0.9976, 0.497, 0.6032], ["Si", 0.1635, 0.8324, 0.6053], ["Si", 0.9983, 0.0014, 0.6038], ["Si", 0.1675, 0.3321, 0.6011], ["Si", 0.3318, 0.6675, 0.6033], ["Si", 0.3288, 0.166, 0.6034], ["Si", 0.4989, 0.5003, 0.6026], ["Si", 0.6627, 0.8293, 0.6044], ["Si", 0.4999, 0.0018, 0.6044], ["Si", 0.6615, 0.3326, 0.6013], ["Si", 0.8289, 0.6636, 0.603], ["Si", 0.8302, 0.1638, 0.605], ["C", 0.1638, 0.6662, 0.5901], ["C", 0.3312, 0.9984, 0.5907], ["C", 0.1635, 0.1643, 0.5886], ["C", 0.3327, 0.5016, 0.589], ["C", 0.4989, 0.8344, 0.5903], ["C", 0.495, 0.3319, 0.5887], ["C", 0.6652, 0.6662, 0.589], ["C", 0.8297, 0.9974, 0.5905], ["C", 0.6653, 0.166, 0.5898], ["C", 0.832, 0.4987, 0.5893], ["C", 0.9977, 0.8327, 0.5907], ["C", 0.9976, 0.3306, 0.5898], ["Si", 0.1662, 0.6669, 0.5483], ["Si", 0.333, 0.9995, 0.5486], ["Si", 0.1661, 0.1659, 0.5476], ["Si", 0.3336, 0.5007, 0.5477], ["Si", 0.5001, 0.8338, 0.5484], ["Si", 0.4987, 0.333, 0.5477], ["Si", 0.6667, 0.667, 0.5478], ["Si", 0.8326, 0.9994, 0.5486], ["Si", 0.6665, 0.166, 0.5482], ["Si", 0.8336, 0.5, 0.5478], ["Si", 0.9999, 0.8334, 0.5485], ["Si", 0.9991, 0.3325, 0.5481], ["C", 0.1667, 0.5, 0.5341], ["C", 0.3333, 0.8333, 0.5341], ["C", 0.1667, 1.0, 0.5341], ["C", 0.3333, 0.3333, 0.5341], ["C", 0.5, 0.6667, 0.5341], ["C", 0.5, 0.1667, 0.5341], ["C", 0.6667, 0.5, 0.5341], ["C", 0.8333, 0.8333, 0.5341], ["C", 0.6667, 1.0, 0.5341], ["C", 0.8333, 0.3333, 0.5341], ["C", 0.0, 0.6667, 0.5341], ["C", 0.0, 0.1667, 0.5341], ["Si", 0.1667, 0.5, 0.4925], ["Si", 0.3333, 0.8333, 0.4925], ["Si", 0.1667, 1.0, 0.4925], ["Si", 0.3333, 0.3333, 0.4925], ["Si", 0.5, 0.6667, 0.4925], ["Si", 0.5, 0.1667, 0.4925], ["Si", 0.6667, 0.5, 0.4925], ["Si", 0.8333, 0.8333, 0.4925], ["Si", 0.6667, 1.0, 0.4925], ["Si", 0.8333, 0.3333, 0.4925], ["Si", 0.0, 0.6667, 0.4925], ["Si", 0.0, 0.1667, 0.4925], ["C", 0.1667, 0.6667, 0.4786], ["C", 0.3333, 0.0, 0.4786], ["C", 0.1667, 0.1667, 0.4786], ["C", 0.3333, 0.5, 0.4786], ["C", 0.5, 0.8333, 0.4786], ["C", 0.5, 0.3333, 0.4786], ["C", 0.6667, 0.6667, 0.4786], ["C", 0.8333, 0.0, 0.4786], ["C", 0.6667, 0.1667, 0.4786], ["C", 0.8333, 0.5, 0.4786], ["C", 0.0, 0.8333, 0.4786], ["C", 0.0, 0.3333, 0.4786], ["Si", 0.1667, 0.6667, 0.437], ["Si", 0.3333, 0.0, 0.437], ["Si", 0.1667, 0.1667, 0.437], ["Si", 0.3333, 0.5, 0.437], ["Si", 0.5, 0.8333, 0.437], ["Si", 0.5, 0.3333, 0.437], ["Si", 0.6667, 0.6667, 0.437], ["Si", 0.8333, 0.0, 0.437], ["Si", 0.6667, 0.1667, 0.437], ["Si", 0.8333, 0.5, 0.437], ["Si", 0.0, 0.8333, 0.437], ["Si", 0.0, 0.3333, 0.437], ["C", 1.0, 0.5, 0.4233], ["C", 0.1667, 0.8333, 0.4233], ["C", 0.0, 0.0, 0.4233], ["C", 0.1667, 0.3333, 0.4233], ["C", 0.3333, 0.6667, 0.4233], ["C", 0.3333, 0.1667, 0.4233], ["C", 0.5, 0.5, 0.4233], ["C", 0.6667, 0.8333, 0.4233], ["C", 0.5, 1.0, 0.4233], ["C", 0.6667, 0.3333, 0.4233], ["C", 0.8333, 0.6667, 0.4233], ["C", 0.8333, 0.1667, 0.4233], ["Si", 1.0, 0.5, 0.3816], ["Si", 0.1667, 0.8333, 0.3816], ["Si", 0.0, 0.0, 0.3816], ["Si", 0.1667, 0.3333, 0.3816], ["Si", 0.3333, 0.6667, 0.3816], ["Si", 0.3333, 0.1667, 0.3816], ["Si", 0.5, 0.5, 0.3816], ["Si", 0.6667, 0.8333, 0.3816], ["Si", 0.5, 1.0, 0.3816], ["Si", 0.6667, 0.3333, 0.3816], ["Si", 0.8333, 0.6667, 0.3816], ["Si", 0.8333, 0.1667, 0.3816], ["C", 0.1667, 0.6667, 0.3677], ["C", 0.3333, 0.0, 0.3677], ["C", 0.1667, 0.1667, 0.3677], ["C", 0.3333, 0.5, 0.3677], ["C", 0.5, 0.8333, 0.3677], ["C", 0.5, 0.3333, 0.3677], ["C", 0.6667, 0.6667, 0.3677], ["C", 0.8333, 0.0, 0.3677], ["C", 0.6667, 0.1667, 0.3677], ["C", 0.8333, 0.5, 0.3677], ["C", 0.0, 0.8333, 0.3677], ["C", 0.0, 0.3333, 0.3677], ["H", 0.1667, 0.6667, 0.3441], ["H", 0.3333, 0.0, 0.3441], ["H", 0.1667, 0.1667, 0.3441], ["H", 0.3333, 0.5, 0.3441], ["H", 0.5, 0.8333, 0.3441], ["H", 0.5, 0.3333, 0.3441], ["H", 0.6667, 0.6667, 0.3441], ["H", 0.8333, 0.0, 0.3441], ["H", 0.6667, 0.1667, 0.3441], ["H", 0.8333, 0.5, 0.3441], ["H", 0.0, 0.8333, 0.3441], ["H", 0.0, 0.3333, 0.3441], ["Si", 0.0036, 0.5013, 0.0008], ["Si", 0.1687, 0.8328, 0.0017], ["Si", 0.0011, 0.0005, 0.9998], ["Si", 0.1677, 0.334, 0.9999], ["Si", 0.3341, 0.6642, 0.0003], ["Si", 0.3317, 0.17, 0.9995], ["Si", 0.5051, 0.5006, 0.998], ["Si", 0.6684, 0.8352, 0.9999], ["Si", 0.5013, 0.0005, 0.0003], ["Si", 0.6672, 0.3346, 0.9985], ["Si", 0.8371, 0.6683, 0.9982], ["Si", 0.8347, 0.1661, 0.0005], ["C", 0.169, 0.666, 0.0144], ["C", 0.3354, 0.0028, 0.0135], ["C", 0.1665, 0.1681, 0.0139], ["C", 0.3369, 0.4992, 0.0132], ["C", 0.5, 0.8329, 0.0135], ["C", 0.5016, 0.3343, 0.0127], ["C", 0.6693, 0.668, 0.0125], ["C", 0.8338, 0.9999, 0.0139], ["C", 0.6677, 0.1677, 0.0133], ["C", 0.8348, 0.5002, 0.0129], ["C", 0.0014, 0.8335, 0.0137], ["C", 0.001, 0.3336, 0.0139], ["Si", 0.167, 0.6662, 0.0558], ["Si", 0.3339, 0.0009, 0.0553], ["Si", 0.1666, 0.1671, 0.0553], ["Si", 0.3344, 0.4996, 0.0551], ["Si", 0.4998, 0.8331, 0.0553], ["Si", 0.5003, 0.3338, 0.0548], ["Si", 0.6672, 0.6668, 0.0547], ["Si", 0.8333, 0.9998, 0.0554], ["Si", 0.6668, 0.1672, 0.0551], ["Si", 0.8334, 0.4999, 0.0549], ["Si", 0.9997, 0.8332, 0.0552], ["Si", 1.0, 0.3332, 0.0555], ["C", 0.1667, 0.5, 0.0692], ["C", 0.3333, 0.8333, 0.0692], ["C", 0.1667, 1.0, 0.0692], ["C", 0.3333, 0.3333, 0.0692], ["C", 0.5, 0.6667, 0.0692], ["C", 0.5, 0.1667, 0.0692], ["C", 0.6667, 0.5, 0.0692], ["C", 0.8333, 0.8333, 0.0692], ["C", 0.6667, 1.0, 0.0692], ["C", 0.8333, 0.3333, 0.0692], ["C", 0.0, 0.6667, 0.0692], ["C", 0.0, 0.1667, 0.0692], ["Si", 0.1667, 0.5, 0.1109], ["Si", 0.3333, 0.8333, 0.1109], ["Si", 0.1667, 1.0, 0.1109], ["Si", 0.3333, 0.3333, 0.1109], ["Si", 0.5, 0.6667, 0.1109], ["Si", 0.5, 0.1667, 0.1109], ["Si", 0.6667, 0.5, 0.1109], ["Si", 0.8333, 0.8333, 0.1109], ["Si", 0.6667, 1.0, 0.1109], ["Si", 0.8333, 0.3333, 0.1109], ["Si", 0.0, 0.6667, 0.1109], ["Si", 0.0, 0.1667, 0.1109], ["C", 0.1667, 0.6667, 0.1247], ["C", 0.3333, 0.0, 0.1247], ["C", 0.1667, 0.1667, 0.1247], ["C", 0.3333, 0.5, 0.1247], ["C", 0.5, 0.8333, 0.1247], ["C", 0.5, 0.3333, 0.1247], ["C", 0.6667, 0.6667, 0.1247], ["C", 0.8333, 0.0, 0.1247], ["C", 0.6667, 0.1667, 0.1247], ["C", 0.8333, 0.5, 0.1247], ["C", 0.0, 0.8333, 0.1247], ["C", 0.0, 0.3333, 0.1247], ["Si", 0.1667, 0.6667, 0.1663], ["Si", 0.3333, 0.0, 0.1663], ["Si", 0.1667, 0.1667, 0.1663], ["Si", 0.3333, 0.5, 0.1663], ["Si", 0.5, 0.8333, 0.1663], ["Si", 0.5, 0.3333, 0.1663], ["Si", 0.6667, 0.6667, 0.1663], ["Si", 0.8333, 0.0, 0.1663], ["Si", 0.6667, 0.1667, 0.1663], ["Si", 0.8333, 0.5, 0.1663], ["Si", 0.0, 0.8333, 0.1663], ["Si", 0.0, 0.3333, 0.1663], ["C", 1.0, 0.5, 0.18], ["C", 0.1667, 0.8333, 0.18], ["C", 0.0, 0.0, 0.18], ["C", 0.1667, 0.3333, 0.18], ["C", 0.3333, 0.6667, 0.18], ["C", 0.3333, 0.1667, 0.18], ["C", 0.5, 0.5, 0.18], ["C", 0.6667, 0.8333, 0.18], ["C", 0.5, 1.0, 0.18], ["C", 0.6667, 0.3333, 0.18], ["C", 0.8333, 0.6667, 0.18], ["C", 0.8333, 0.1667, 0.18], ["Si", 1.0, 0.5, 0.2217], ["Si", 0.1667, 0.8333, 0.2217], ["Si", 0.0, 0.0, 0.2217], ["Si", 0.1667, 0.3333, 0.2217], ["Si", 0.3333, 0.6667, 0.2217], ["Si", 0.3333, 0.1667, 0.2217], ["Si", 0.5, 0.5, 0.2217], ["Si", 0.6667, 0.8333, 0.2217], ["Si", 0.5, 1.0, 0.2217], ["Si", 0.6667, 0.3333, 0.2217], ["Si", 0.8333, 0.6667, 0.2217], ["Si", 0.8333, 0.1667, 0.2217], ["C", 0.1667, 0.6667, 0.2356], ["C", 0.3333, 0.0, 0.2356], ["C", 0.1667, 0.1667, 0.2356], ["C", 0.3333, 0.5, 0.2356], ["C", 0.5, 0.8333, 0.2356], ["C", 0.5, 0.3333, 0.2356], ["C", 0.6667, 0.6667, 0.2356], ["C", 0.8333, 0.0, 0.2356], ["C", 0.6667, 0.1667, 0.2356], ["C", 0.8333, 0.5, 0.2356], ["C", 0.0, 0.8333, 0.2356], ["C", 0.0, 0.3333, 0.2356], ["H", 0.1667, 0.6667, 0.2592], ["H", 0.3333, 0.0, 0.2592], ["H", 0.1667, 0.1667, 0.2592], ["H", 0.3333, 0.5, 0.2592], ["H", 0.5, 0.8333, 0.2592], ["H", 0.5, 0.3333, 0.2592], ["H", 0.6667, 0.6667, 0.2592], ["H", 0.8333, 0.0, 0.2592], ["H", 0.6667, 0.1667, 0.2592], ["H", 0.8333, 0.5, 0.2592], ["H", 0.0, 0.8333, 0.2592], ["H", 0.0, 0.3333, 0.2592], ["O", 0.1782, 0.332, 0.6369], ["O", 0.6525, 0.3397, 0.6368], ["O", 0.21, 0.6585, 0.6924], ["In", 0.0575, 0.6996, 0.7687], ["O", 0.0119, 0.2688, 0.7745], ["In", 0.6586, 0.4842, 0.9235], ["O", 0.565, 0.5271, 0.748], ["O", 0.2499, 0.4483, 0.7984], ["In", 0.0155, 0.7057, 0.9347], ["O", 0.3914, 0.2488, 0.7367], ["O", 0.2364, 0.0893, 0.8439], ["O", 0.391, 0.0394, 0.899], ["In", 0.328, 0.6637, 0.8106], ["O", 0.8337, 0.1659, 0.964], ["In", 0.4879, 0.2331, 0.6691], ["O", 0.0185, 0.5064, 0.9639], ["In", 0.6661, 0.0044, 0.9356], ["O", 0.0313, 0.3337, 0.914], ["In", 0.5499, 0.9612, 0.7454], ["O", 0.7691, 0.976, 0.8528], ["In", 0.7682, 0.6125, 0.7225], ["O", 0.3098, 0.2706, 0.6894], ["O", 0.1108, 0.9154, 0.9164], ["O", 0.3286, 0.6697, 0.6394], ["O", 0.1587, 0.8307, 0.6419], ["O", 0.3294, 0.6474, 0.9639], ["O", 0.6901, 0.2614, 0.6885], ["In", 0.2539, 0.3876, 0.8743], ["O", 0.1846, 0.9117, 0.7445], ["O", 0.5065, 0.512, 0.6383], ["O", 0.1772, 0.6534, 0.9157], ["O", 0.8646, 0.7113, 0.7629], ["O", 0.8409, 0.6641, 0.9624], ["O", 0.9555, 0.988, 0.7998], ["Ti", 0.6405, 0.8906, 0.82], ["In", 0.0781, 0.1545, 0.9341], ["In", 0.5129, 0.669, 0.9365], ["O", 0.9319, 0.6364, 0.6942], ["O", 0.5185, 0.5059, 0.9614], ["O", 0.049, 0.2537, 0.8495], ["In", 0.8187, 0.464, 0.6659], ["O", 0.679, 0.6767, 0.9058], ["Ti", 0.5478, 0.2947, 0.7611], ["O", 0.1088, 0.1212, 0.7484], ["O", 0.0994, 0.5964, 0.8103], ["O", 0.065, 0.2822, 0.6865], ["In", 0.89, 0.0473, 0.7609], ["In", 0.3409, 0.8486, 0.669], ["O", 0.3221, 0.1722, 0.9635], ["In", 0.1575, 0.014, 0.7832], ["Ti", 0.5973, 0.655, 0.6669], ["In", 0.3433, 0.7654, 0.8809], ["O", 0.5964, 0.4672, 0.6896], ["O", 0.9297, 0.8519, 0.8661], ["In", 0.6945, 0.0765, 0.6755], ["In", 0.0179, 0.0478, 0.8419], ["O", 0.5005, 0.0004, 0.9635], ["O", 0.831, 0.1612, 0.6407], ["In", 0.2686, 0.6197, 0.7316], ["Ti", 0.2372, 0.0641, 0.7183], ["O", 0.5358, 0.8317, 0.9052], ["In", 0.0173, 0.7014, 0.8402], ["Ti", 0.4145, 0.2565, 0.8301], ["O", 0.5286, 0.909, 0.7], ["Ti", 0.7796, 0.8532, 0.8854], ["Ti", 0.1826, 0.5071, 0.936], ["In", 0.6889, 0.6106, 0.7914], ["O", 0.5599, 0.2223, 0.8413], ["O", 0.8711, 0.3649, 0.8508], ["O", 0.8207, 0.6542, 0.6393], ["O", 0.1791, 0.8273, 0.9658], ["O", 0.808, 0.3199, 0.794], ["O", 0.7827, 0.1131, 0.7308], ["O", 0.5197, 0.1193, 0.7648], ["O", 0.1857, 0.1753, 0.8946], ["O", 0.0075, 0.0106, 0.6402], ["In", 0.9709, 0.8212, 0.6673], ["O", 0.8582, 0.0096, 0.9087], ["O", 0.163, 0.34, 0.9636], ["O", 0.9975, 0.998, 0.9644], ["O", 0.3764, 0.7608, 0.7652], ["O", 0.1152, 0.8359, 0.8046], ["O", 0.3179, 0.1693, 0.6391], ["O", 0.7227, 0.4015, 0.7427], ["O", 0.8553, 0.5146, 0.912], ["O", 0.7585, 0.7601, 0.6911], ["O", 0.4297, 0.3899, 0.8542], ["O", 0.807, 0.5694, 0.8269], ["Ti", 0.1362, 0.1848, 0.6679], ["O", 0.6826, 0.9601, 0.782], ["In", 0.8721, 0.2111, 0.879], ["In", 0.168, 0.4889, 0.6641], ["O", 0.6698, 0.3366, 0.9619], ["O", 0.5962, 0.706, 0.8152], ["O", 0.3281, 0.5048, 0.9141], ["O", 0.9953, 0.4902, 0.6398], ["O", 0.4685, 0.859, 0.8331], ["In", 0.8665, 0.3254, 0.7472], ["In", 0.8454, 0.3419, 0.9386], ["In", 0.0205, 0.3769, 0.8148], ["O", 0.3035, 0.2287, 0.793], ["O", 0.6507, 0.8125, 0.6407], ["O", 0.5043, 0.0093, 0.6413], ["O", 0.0817, 0.011, 0.6931], ["O", 0.28, 0.5803, 0.8555], ["O", 0.7142, 0.1799, 0.9083], ["In", 0.3287, 0.0088, 0.9427], ["O", 0.2759, 0.4306, 0.7372], ["O", 0.578, 0.3832, 0.7995], ["Ti", 0.4389, 0.4363, 0.7144], ["O", 0.4389, 0.5893, 0.6934], ["Ti", 0.2118, 0.3155, 0.7693], ["Ti", 0.2218, 0.0024, 0.8838], ["Ti", 0.7326, 0.3634, 0.8255], ["O", 0.0513, 0.531, 0.7466], ["O", 0.6608, 0.8402, 0.9635], ["O", 0.3533, 0.0333, 0.6936], ["O", 0.1895, 0.822, 0.8667]]}, "definitions": "The barrier for holes is the channel's valence edge less the insulator's, and that for electrons is the insulator's conduction edge less the channel's. By our own rule, the glass's valence edge passes over one filled level for every 20 anions, which in oxides usually puts it 0.2 to 0.7 eV under the highest, and with nitrogen can put it further. Its conduction edge passes over up to as many empty levels that are spread over fewer than ten atoms.", "run_times": ["r²SCAN and HSE06 on the channel's crystal (8 atoms): 8 s on 16 vCPUs (Intel Xeon).", "melt, quench and vibrations of the glass with PET-MAD, 6 runs (114 atoms): 1,608 to 2,922 s each on 4 vCPUs (AMD EPYC, Intel Xeon).", "r²SCAN relaxation of the glass in the DFT code, 6 runs (114 atoms): 262 to 987 s each on 16 vCPUs (AMD EPYC, Intel Xeon).", "levels of the glass in the DFT code, once with HSE06 and twice with dielectric-dependent PBE0, 6 runs (114 atoms): 445 to 1,328 s each on 16 vCPUs (AMD EPYC, Intel Xeon).", "melt and quench of the insulator on the channel with PET-MAD, 10 runs (286 atoms): 1,519 to 1,803 s each on 16 vCPUs (AMD EPYC).", "r²SCAN relaxation of the stack in the DFT code, 10 runs (382 atoms): 221 to 742 s each on 16 vCPUs (AMD EPYC, Intel Xeon)."]}